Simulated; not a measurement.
{"formula": "La2AuO2", "space_group": "I4/mmm", "property": "Bader charges", "method": {"name": "r²SCAN, with Bader's analysis of the density", "program": "our DFT code", "known_error": "In our tests on over 100 crystals, our DFT code's and VASP's mean charges of an element differed by 0.01 e in the median, and by about 0.3 e at most, in perchlorates, where our DFT code's match a calculation with all the electrons."}, "notes": ["A Bader charge is not an oxidation state: in a salt it's usually smaller, and in an alloy it also counts how the atoms share the space.", "Our own script averages the atoms' charges, and gives any maximum of the density on a bond between two like atoms of a non-metal or metalloid to those atoms.", "Electrons between the atoms, as in an electride, count as an atom's unless the density has a maximum there.", "The values leave out spin–orbit coupling."], "structure": {"cell": {"a": 4.081, "c": 12.754}, "sites": [["La", "4e", 0, 0, 0.3454], ["Au", "2a", 0, 0, 0], ["O", "4d", 0, 0.5, 0.25]], "relaxed_in": "r²SCAN", "starting_structure": "a calculated one from the Open Quantum Materials Database"}, "values": {"mean_charges_e": {"La": 1.97, "Au": -1.25, "O": -1.35}, "mean_basin_volumes_Å3": {"La": 20.4, "Au": 37.8, "O": 13.7}}, "ground_state": {"method": "r²SCAN", "program": "our DFT code", "energy_above_hull_meV_per_atom": 0, "magnetic_order": "none"}, "run_times": {"this_property": ["Our DFT code, r²SCAN single point with Bader charges (5 atoms, 800 k-points): 10 s on 4 vCPUs (AMD EPYC)."]}}